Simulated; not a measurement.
{"formula": "Sr2CaTeO6", "space_group": "R-3", "property": "Bader charges", "method": {"name": "r²SCAN, with Bader's analysis of the density", "program": "our DFT code", "known_error": "In our tests on over 100 crystals, our DFT code's and VASP's mean charges of an element differed by 0.01 e in the median, and by about 0.3 e at most, in perchlorates, where our DFT code's match a calculation with all the electrons."}, "notes": ["A Bader charge is not an oxidation state: in a salt it's usually smaller, and in an alloy it also counts how the atoms share the space.", "Our own script averages the atoms' charges, and gives any maximum of the density on a bond between two like atoms of a non-metal or metalloid to those atoms.", "The values leave out spin–orbit coupling.", "The remaining notes are on the crystal's structure and ground state.", "The gap in r²SCAN is typically 20 to 30% too narrow, by our tests."], "values": {"mean_charges_e": {"Sr": 1.64, "Ca": 1.58, "Te": 3.44, "O": -1.38}, "mean_basin_volumes_Å3": {"Sr": 17.0, "Ca": 10.9, "Te": 8.2, "O": 14.4}}, "structure": {"cell": {"a": 5.869, "c": 14.03}, "sites": [["Sr", "6c", 0, 0, 0.2542], ["Ca", "3a", 0, 0, 0], ["Te", "3b", 0, 0, 0.5], ["O", "18f", 0.0339, 0.4475, 0.2457]], "relaxed_in": "r²SCAN", "starting_structure": "a calculated one from the Open Quantum Materials Database"}, "ground_state": {"method": "r²SCAN", "program": "our DFT code", "energy_above_hull_meV_per_atom": 7, "magnetic_order": "none"}, "notes_on_the_results": {"notes": ["The remaining notes are on the crystal's structure and ground state.", "The crystal lies 7 meV per atom above another structure of this formula, a measured one (COD 1536761) in space group P2_1/c."]}, "run_times": {"this_property": ["Our DFT code, r²SCAN single point with Bader charges (10 atoms, 7×7×7 k-mesh): 19 s on 4 vCPUs (AMD EPYC)."]}}